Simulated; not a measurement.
{"formula": "C13H14Cl2CoN2", "space_group": "P2_1/m", "property": "orbital make-up of the electronic states", "method": {"name": "r²SCAN+rVV10, with Löwdin's projections of the states", "program": "our DFT code", "known_error": "In our tests on 61 crystals, our DFT code and VASP agreed within 0.05 eV on a centre and 1 point on a share nine times in ten, but another choice of orbitals often changes a share by 10 to 60% of itself, and typically moves a centre by 0.1 eV, or by 0.3 for an early metal's d and 0.7 for a metal's p."}, "notes": ["Our DFT code projects the states on free atoms' orbitals, made orthogonal by Löwdin's method, and our own script averages over energy, so counts and shares are approximate.", "A shell's centre is the mean energy of the middle 80% of its filled states, over all its element's atoms, and its marks are the means around their 10% and 90% points. Its count includes its share of the bonds, so a formally empty shell has one too.", "Energies are from the valence-band top, and states are counted down to −12 eV. A shell may have gaps between its marks, so its centre is a mean and needn't be a level. Weight in a distant band can pull a mark far out, and the centre too.", "The shares of the highest filled and the lowest empty state are means over any states that are degenerate with them. Those within 0.3 eV can differ, since a flatter band nearby can outweigh that state.", "The rest of the states lies in shells that aren't named, such as most elements' outer s, or in no orbital, as between the atoms. Most metals' empty p shells aren't projected on, so their neighbours' counts and shares take in part of that weight.", "The remaining notes are on the crystal's structure and ground state.", "Without a U, the gap in r²SCAN+rVV10 of a compound with moments on an open d shell can be several times too narrow.", "r²SCAN+rVV10 can choose the wrong magnetic order, or give one to a crystal that really has none."], "caution": "Some of these results are doubtful; see the notes after them.", "structure": {"cell": {"a": 5.021, "b": 12.782, "c": 10.266, "beta": 92.75}, "sites": [["N", "4f", 0.2558, 0.1187, 0.239], ["H", "2e", 0.0253, 0.25, 0.8379], ["H", "2e", 0.888, 0.25, 0.6767], ["H", "4f", 0.0279, 0.1475, 0.0698], ["H", "4f", 0.1821, 0.5807, 0.4476], ["H", "4f", 0.2706, 0.0043, 0.9049], ["H", "4f", 0.2903, 0.155, 0.6038], ["H", "4f", 0.4168, 0.1487, 0.7678], ["H", "4f", 0.4607, 0.0778, 0.4095], ["Co", "2e", 0.4689, 0.25, 0.2192], ["C", "2e", 0.076, 0.25, 0.7354], ["C", "4f", 0.056, 0.0954, 0.1525], ["C", "4f", 0.0695, 0.0556, 0.7253], ["C", "4f", 0.1099, 0.5101, 0.8327], ["C", "4f", 0.1415, 0.5312, 0.3631], ["C", "4f", 0.2342, 0.1512, 0.7056], ["C", "4f", 0.2967, 0.0557, 0.3427], ["Cl", "2e", 0.5558, 0.25, 0.0077], ["Cl", "2e", 0.763, 0.25, 0.3909]], "relaxed_in": "r²SCAN+rVV10", "starting_structure": "a measured one from the Crystallography Open Database"}, "values": {"filled_shells": {"N 2p": {"electrons_per_atom": 3.6, "centre_eV": -5.53, "lower_mark_eV": -10.5, "upper_mark_eV": -2.1}, "H 1s": {"electrons_per_atom": 0.7, "centre_eV": -6.11, "lower_mark_eV": -10.5, "upper_mark_eV": -3.3}, "Co 3d": {"electrons_per_atom": 7.3, "centre_eV": -2.0, "lower_mark_eV": -4.4, "upper_mark_eV": -0.1}, "C 2p": {"electrons_per_atom": 2.8, "centre_eV": -5.5, "lower_mark_eV": -10.0, "upper_mark_eV": -2.1}, "Cl 3p": {"electrons_per_atom": 5.7, "centre_eV": -2.28, "lower_mark_eV": -3.9, "upper_mark_eV": -1.1}}, "shares_within_0.3_eV_of_the_valence_band_top_percent": {"Co 3d": 79, "Cl 3p": 15, "C 2p": 4, "the rest": 1}, "shares_within_0.3_eV_of_the_conduction_band_bottom_percent": {"Co 3d": 73, "C 2p": 11, "Cl 3p": 8, "N 2p": 3, "the rest": 5}, "shares_of_the_highest_filled_state_percent": {"Co 3d": 79, "Cl 3p": 18, "C 2p": 2, "the rest": 1}, "shares_of_the_lowest_empty_state_percent": {"Co 3d": 68, "C 2p": 15, "Cl 3p": 8, "N 2p": 4, "the rest": 5}}, "ground_state": {"method": "r²SCAN+rVV10", "program": "our DFT code", "energy_above_hull_meV_per_atom": 167, "magnetic_order": "antiferromagnetic", "kind_of_order_is_decided_in_this_method": false}, "notes_on_the_results": {"notes": ["What a shell has below the lowest energy that is counted, as in the 2s bands of N, O and F, is left out, so its count can be short. That limit may run through a band here, so the marks and centres of N 2p and H 1s may depend on it.", "The remaining notes are on the crystal's structure and ground state.", "Its volume ends 7% smaller than in the measured structure from which it began. The calculation leaves out thermal and zero-point expansion.", "The magnetic order is undecided, since the lowest states are too close to rank with confidence."]}, "run_times": {"this_property": ["Our DFT code, r²SCAN+rVV10 single point with density of states (64 atoms, 45 k-points, 330-point k-mesh for the density of states, spin-polarised): 8.8 min on 16 vCPUs (AMD EPYC)."]}}